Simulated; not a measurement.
{"formula": "BaTeO3", "space_group": "P2_1/m", "property": "band gap", "method": {"name": "HSE06, without phonons or spin–orbit coupling, but for the values that name the coupling", "program": "dft", "known_error": "In our tests on 150 semiconductors to which it gave 1 to 4 eV, HSE06 missed the measured gap by 0.3 eV on average, and was up to about 1 eV too narrow in ionic ones."}, "notes": ["The change that spin–orbit coupling makes to the gap is from HSE06 made self-consistent with it.", "Coordinates of k are in the reciprocal axes of the conventional cell."], "structure": {"cell": {"a": 4.636, "b": 5.939, "c": 7.103, "beta": 106.33}, "sites": [["Ba", "2e", 0.1607, 0.25, 0.3108], ["Te", "2e", 0.4292, 0.25, 0.8507], ["O", "2e", 0.8456, 0.25, 0.8875], ["O", "4f", 0.3224, 0.0124, 0.6721]], "relaxed_in": "r²SCAN", "starting_structure": "a measured one from the Crystallography Open Database"}, "values": {"band_gap_eV": 3.89, "gap_type": "direct", "valence_top_at": "zone-boundary point k = (0.5, 0, 0)", "conduction_bottom_at": "zone-boundary point k = (0.5, 0, 0)", "least_direct_gap_eV": 3.89, "band_gap_with_spin_orbit_eV": 3.89, "least_direct_gap_with_spin_orbit_eV": 3.89}, "measured": ["The measured optical gap is 3.8 eV, from a Tauc plot for direct transitions, at an unstated temperature, by diffuse reflectance, on a powder, taken here to be of the form with space group P2_1/m (Pullicino et al., Crystal Growth & Design, 2026).", "A measured optical gap includes the effect of vibrations, which usually narrow it, by as much as 1 eV in the widest gaps. The exciton's binding lowers it too, and only some calculations include that. It can lie above a calculated one where the gap is indirect or forbidden, or where it is read from a Tauc plot, which depends on the kind of transition that is assumed.", "Measured: band gap 3.7 eV (powder, diffuse reflectance).", "Measured: smallest direct gap 3.8 eV (powder, diffuse reflectance)."], "ground_state": {"method": "r²SCAN", "program": "dft", "energy_above_hull_meV_per_atom": 0, "band_gap_eV": 3.15, "band_gap_with_spin_orbit_eV": 3.14, "magnetic_order": "none"}, "notes_on_the_results": {"notes": ["The conduction bands are as low at a point near k = (0.45, 0, −0.21), to within 0.01 eV."]}, "run_times": {"this_property": ["HSE06 single point with band energies, 2 runs (10 atoms): 20 s (24 k-points, bands at 2 k-points) and 35 s (36 k-points, bands at 4 k-points) on 16 vCPUs (AMD EPYC).", "HSE06+SOC single point with band energies (10 atoms, 24 k-points, bands at 2 k-points): 2.1 min on 16 vCPUs (AMD EPYC).", "Together these used 48 vCPU-minutes."]}}